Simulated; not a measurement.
{"formula": "MgMnGa4Se8", "space_group": "C2", "property": "band gap", "method": {"name": "HSE06, without phonons or spin–orbit coupling", "program": "dft", "known_error": "In our tests on eight chalcogenides of divalent manganese, HSE06 missed the measured gap by 0.3 eV on average, and was about 1 eV too narrow in the one oxide."}, "notes": ["Whether the gap is direct is judged in the zone of the magnetic cell, which is twice as large as the crystal's primitive cell and folds its bands.", "Excitations within a partly filled d shell can absorb light far below this gap.", "The remaining notes are on the crystal's structure and ground state.", "r²SCAN+rVV10 can choose the wrong magnetic order, or give one to a crystal that really has none."], "structure": {"cell": {"a": 8.037, "b": 10.772, "c": 8.038, "beta": 90}, "sites": [["Mg", "2a", 0, 0, 0], ["Mn", "2b", 0, 0.499, 0.5], ["Ga", "2a", 0, 0.4986, 0], ["Ga", "2b", 0, 1.0004, 0.5], ["Ga", "4c", 0.2504, 0.7496, 0.2517], ["Se", "4c", 0.0088, 0.1361, 0.2621], ["Se", "4c", 0.0072, 0.6333, 0.7592], ["Se", "4c", 0.2387, 0.3631, 0.0074], ["Se", "4c", 0.2401, 0.8657, 0.5088]], "relaxed_in": "r²SCAN+rVV10", "starting_structure": "a guess, made by putting other elements into another crystal's structure, and relaxing or resizing it with learned potentials"}, "values": {"band_gap_eV": 2.83, "gap_type": "direct", "least_direct_gap_eV": 2.83}, "ground_state": {"method": "r²SCAN+rVV10", "program": "dft", "energy_above_hull_meV_per_atom": 0, "band_gap_eV": 2.22, "magnetic_order": "antiferromagnetic"}, "run_times": {"this_property": ["HSE06 single point with band energies (28 atoms, 12 k-points, bands at 7 k-points, spin-polarised): 1.9 min on 32 vCPUs (AMD EPYC)."]}}